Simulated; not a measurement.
{"formula": "Y4HfCo5", "space_group": "P4/mmm", "property": "electric field gradients and quadrupole couplings", "method": {"name": "r²SCAN", "program": "dft", "known_error": "In our tests on 74 crystals, none a known magnet or with a U, 83 quadrupole couplings lay typically 10% from the measured ones, but small ones can be far off, and in four salts with nearly degenerate d orbitals Fe's Mössbauer splittings were mostly 1.6 to 3 times too large."}, "notes": ["The gradients are for atoms at rest. Vzz is the tensor's principal value of largest size. A coupling is the size of eQVzz/h, for the isotope's tabulated quadrupole moment Q (Stone, IAEA, INDC(NDS)-0833, 2021). A site's number counts its element's sites in the structure's order.", "Spin–orbit coupling is left out, which can move the gradients at and beside Hf. In our tests it moved some heavy elements' by next to nothing, and Bi's in Bi₂Se₃ by over half.", "The gradients are those of the magnetic state, whose order, uneven filling of the orbitals or slight distortion can give a site a gradient or an asymmetry that the structure's symmetry forbids. Where it makes a site's atoms differ, the largest is given. An NQR line leaves out the hyperfine field of that order, which would split it.", "The remaining notes are on the crystal's structure and ground state.", "r²SCAN puts the magnetic metals Cr, Fe and Co too low in energy beside many of their compounds, so one that has been made can seem unstable, most of all where that element is among its competing phases.", "r²SCAN can give a metal moments that are too large, or that the real one lacks, and can choose the wrong order."], "caution": "Some of these results are doubtful; see the notes after them.", "values": {"sites": {"Y1": {"Vzz_1e21_V_per_m2": -2.6, "asymmetry": 0.0}, "Y2": {"Vzz_1e21_V_per_m2": -1.5, "asymmetry": 0.0}, "Hf": {"Vzz_1e21_V_per_m2": 18.6, "asymmetry": 0.0, "isotope": "177Hf", "quadrupole_coupling_size_MHz": 1515, "highest_NQR_line_MHz": 325}, "Co1": {"Vzz_1e21_V_per_m2": 1.05, "asymmetry": 0.0, "Vzz_axis": "along c", "isotope": "59Co", "quadrupole_coupling_size_MHz": 10.7, "highest_NQR_line_MHz": 2.29}, "Co2": {"Vzz_1e21_V_per_m2": -2.66, "asymmetry": 0.0, "Vzz_axis": "along c (towards a neighbouring Co)", "isotope": "59Co", "quadrupole_coupling_size_MHz": 27.0, "highest_NQR_line_MHz": 5.78}, "Co3": {"Vzz_1e21_V_per_m2": 1.36, "asymmetry": 0.0, "Vzz_axis": "along c", "isotope": "59Co", "quadrupole_coupling_size_MHz": 13.8, "highest_NQR_line_MHz": 2.95}}}, "structure": {"cell": {"a": 3.324, "c": 16.817}, "sites": [["Y", "2g", 0, 0, 0.1962], ["Y", "2g", 0, 0, 0.3986], ["Hf", "1a", 0, 0, 0], ["Co", "1d", 0.5, 0.5, 0.5], ["Co", "2h", 0.5, 0.5, 0.0835], ["Co", "2h", 0.5, 0.5, 0.2956]], "relaxed_in": "r²SCAN", "starting_structure": "a guess, made by putting other elements into a known structure and scaling its cell"}, "ground_state": {"method": "r²SCAN", "program": "dft", "energy_above_hull_meV_per_atom": 30, "magnetic_order": "antiferromagnetic"}, "notes_on_the_results": {"notes": ["By Löwdin's projections, Co1's d orbitals hold 7.88 electrons, and dxy + dx²−y² − (dxz + dyz)/2 − dz² is +0.01, with z along the axis of Vzz; Co2's d orbitals hold 7.81 electrons, and dxy + dx²−y² − (dxz + dyz)/2 − dz² is −0.01, with z along the axis of Vzz; Co3's d orbitals hold 7.87 electrons, and dxy + dx²−y² − (dxz + dyz)/2 − dz² is +0.02, with z along the axis of Vzz. These counts move charge from anions to cations, so they compare only between sites with like neighbours, and to about 0.03 electron. A positive imbalance makes Vzz more positive, but uneven p orbitals, which aren't counted, often outweigh it.", "At Y1, Y2 and Hf, a coarser mesh of k-points may change the gradient by up to a quarter, or by 0.04 × 10²¹ V/m² where it is small."]}, "run_times": {"this_property": ["r²SCAN single point with electric field gradients, 2 runs (20 atoms, spin-polarised): 55 s (242 k-points) and 1.8 min (512 k-points) on 16 vCPUs (AMD EPYC).", "r²SCAN single point (20 atoms, 242 k-points, spin-polarised): 81 s on 16 vCPUs (AMD EPYC).", "Together these used 66 vCPU-minutes."]}}